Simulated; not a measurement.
{"formula": "Li2MnS2", "space_group": "Ibam", "property": "band gap", "method": {"name": "HSE06, without phonons or spin–orbit coupling", "program": "dft", "known_error": "In our tests on eight chalcogenides of divalent manganese, HSE06 missed the measured gap by 0.3 eV on average, and was about 1 eV too narrow in the one oxide."}, "notes": ["Excitations within a partly filled d shell can absorb light far below this gap.", "Coordinates of k are in the reciprocal axes of the conventional cell.", "The remaining notes are on the crystal's structure and ground state.", "r²SCAN can choose the wrong magnetic order, or give one to a crystal that really has none."], "structure": {"cell": {"a": 6.287, "b": 9.575, "c": 5.787}, "sites": [["Li", "8j", 0.1264, 0.3627, 0], ["Mn", "4a", 0, 0, 0.25], ["S", "8j", 0.2398, 0.1189, 0]], "relaxed_in": "r²SCAN", "starting_structure": "a guess, made by putting other elements into another crystal's structure, and relaxing or resizing it with learned potentials"}, "values": {"band_gap_eV": 3.67, "gap_type": "indirect", "valence_top_at": "zone-boundary point k = (0.5, 0, 0.5)", "conduction_bottom_at": "Γ", "least_direct_gap_eV": 3.92, "least_direct_gap_at": "Γ"}, "ground_state": {"method": "r²SCAN", "program": "dft", "energy_above_hull_meV_per_atom": 65, "band_gap_eV": 2.48, "magnetic_order": "antiferromagnetic"}, "run_times": {"this_property": ["HSE06 single point with band energies (10 atoms, 48 k-points, bands at 10 k-points, spin-polarised): 36 s on 16 vCPUs (Intel Xeon)."]}}